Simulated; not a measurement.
{"formula": "Sc2MgAu3", "space_group": "P4/mmm", "property": "orbital make-up of the electronic states", "method": {"name": "r²SCAN, with Löwdin's projections of the states", "program": "our DFT code", "known_error": "In our tests on 61 crystals, our DFT code and VASP agreed within 0.05 eV on a centre and 1 point on a share nine times in ten, but another choice of orbitals often changes a share by 10 to 60% of itself, and typically moves a centre by 0.1 eV, or by 0.3 for an early metal's d and 0.7 for a metal's p."}, "notes": ["Our DFT code projects the states on free atoms' orbitals, made orthogonal by Löwdin's method, and our own script averages over energy, so counts and shares are approximate.", "A shell's centre is the mean energy of the middle 80% of its filled states, over all its element's atoms, and its marks are the means around their 10% and 90% points. Its count includes its share of the bonds, so a formally empty shell has one too.", "Energies are from the Fermi level, and states are counted down to −12 eV, or −17 for Sc 3d. A shell may have gaps between its marks, so its centre is a mean and needn't be a level. Weight in a distant band can pull a mark far out, and the centre too.", "Densities of states are of both spins, and are converged to about 5%, except beside narrow peaks and in dips. Those at the Fermi level are averaged over about 0.1 eV, so beside a steep edge they take in its tail.", "The d shell of Sc is wide enough to take in part of the neighbours' states, so its weight in the filled states and at the Fermi level can be too high.", "These states are calculated without spin–orbit coupling, which would split Au 5d."], "caution": "Some of these results are doubtful; see the notes after them.", "values": {"filled_shells": {"Sc 3d": {"electrons_per_atom": 1.9, "centre_eV": -2.56, "lower_mark_eV": -5.9, "upper_mark_eV": -0.3}, "Au 5d": {"electrons_per_atom": 9.7, "centre_eV": -5.18, "lower_mark_eV": -6.0, "upper_mark_eV": -4.1}}, "states_at_the_fermi_level_per_eV_per_atom": 0.59, "mean_states_per_eV_per_atom_in_ranges_from_the_fermi_level": {"−1.5 to 0 eV": 0.45, "−0.3 to 0 eV": 0.5, "0 to 0.3 eV": 0.57, "0 to 1.5 eV": 0.79}, "shares_at_the_fermi_level_percent": {"Sc 3d": 51, "Au 5d": 8, "the rest": 41}, "states_at_the_fermi_level_per_eV_per_atom_of_its_element": {"Sc 3d": 0.91, "Au 5d": 0.092}}, "structure": {"cell": {"a": 3.344, "c": 10.108}, "sites": [["Sc", "2g", 0, 0, 0.3286], ["Mg", "1a", 0, 0, 0], ["Au", "1d", 0.5, 0.5, 0.5], ["Au", "2h", 0.5, 0.5, 0.1667]], "relaxed_in": "r²SCAN", "starting_structure": "a calculated one from the Alexandria database"}, "ground_state": {"method": "r²SCAN", "program": "our DFT code", "energy_above_hull_meV_per_atom": 24, "magnetic_order": "none"}, "notes_on_the_results": {"notes": ["Within 1.5 eV of the Fermi level the density of states, per eV and atom and averaged over about 0.1 eV, is highest (1.13) at +0.75 eV. Within 1.5 eV of the Fermi level it is lowest (0.29) at the lower end of that range.", "The rest of the states lies in shells that aren't named, such as most elements' outer s, or in no orbital, as between the atoms. At the Fermi level it is so large that the named shells are a poor description. Most metals' empty p shells aren't projected on, so their neighbours' counts and shares take in part of that weight.", "The remaining notes are on the crystal's structure and ground state.", "Another structure of this formula, one from Alexandria in space group P-3m1, lies 22 meV per atom below the crystal."]}, "run_times": {"this_property": ["Our DFT code, r²SCAN single point with density of states (6 atoms, 484 k-points, 2,800-point k-mesh for the density of states): 34 s on 4 vCPUs (AMD EPYC)."]}}